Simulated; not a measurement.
{"formula": "YSnF7", "space_group": "P2_1", "property": "point defect", "of": {"defect": "F vacancy", "site": ["F", "2a", 0.4546, 0.7439, 0.2591]}, "method": {"name": "r²SCAN supercell at one k-point, searched from several starting structures in PBEsol, corrected for its size, and set against HSE06's band edges", "program": "VASP 6.6.1, with our DFT code for the band edges and the permittivity, and pydefect 0.10.1 for the correction", "known_error": "Seven anion vacancies' levels were 0.6 eV from measured ones on average; formation energies were 0.5 eV off for Schottky and Frenkel pairs, nearly all in halides, and a like calculation of neutral oxygen vacancies was 0.8 eV off."}, "notes": ["The remaining notes are on the crystal's structure and ground state.", "A real form can lie above another if it is made at high pressure or temperature. DFT can also misrank two forms, as r²SCAN puts rutile above anatase, and hcp Co above bcc.", "The gap of a halide in r²SCAN is typically 25 to 35% too narrow, by our tests."], "caution": "Some of these results are doubtful; see the notes after them.", "structure": {"cell": {"a": 5.962, "b": 5.681, "c": 8.134, "beta": 102.74}, "sites": [["Y", "2a", 0.1563, 0, 0.1884], ["Sn", "2a", 0.3123, -0.0084, 0.7258], ["F", "2a", 0.0553, 0.2149, 0.706], ["F", "2a", 0.0384, 0.2972, 0.0192], ["F", "2a", 0.1074, 0.7143, 0.708], ["F", "2a", 0.2666, 0.9982, 0.4797], ["F", "2a", 0.3691, 0.991, 0.973], ["F", "2a", 0.4546, 0.7439, 0.2591], ["F", "2a", 0.4339, 0.2673, 0.2674]], "relaxed_in": "r²SCAN", "starting_structure": "a measured one from the Crystallography Open Database"}, "values": {"stable_charges": null, "transition_levels": null, "formation_energy_with_fermi_level_at_valence_band_top_eV": null, "formation_energy_with_fermi_level_in_mid_gap_eV": null}, "ground_state": {"method": "r²SCAN", "program": "our DFT code", "energy_above_hull_meV_per_atom": 8, "magnetic_order": "none"}, "notes_on_the_results": {"notes": ["Charges from +1 to −1 were calculated, in a supercell of 72 atoms whose images lie 10.6 Å apart. There, at one mean-value k-point, away from Γ, VASP relaxed ten defect structures with PBEsol, and then, with r²SCAN, the best at each charge that the defect held. A relaxation stops, often at its first step in the second functional, once it is predicted to gain under 4 meV more in the first or 8 meV in the second, and that gain is counted. One that runs out of steps may have up to 50 meV left. The size correction (after Kumagai and Oba) uses a static permittivity of 5.9 to 6.6 by axis. Of three sites it is on the one that is lowest at a charge of +1, by 0.69 and 0.77 eV in PBEsol. Its other charges were started only there, and on another site its levels may differ. Of the seven sites that F has, only three were calculated.", "The band edges are HSE06's, by our DFT code, 7.5 eV apart. Aligned by the mean electrostatic potential, HSE06's valence-band top lies 1.09 eV below r²SCAN's, and its conduction-band bottom 0.34 eV above r²SCAN's, whose gap is 6.07 eV with the supercell's settings. These values leave out spin–orbit coupling, which hardly changes the ground state's gap. Unless it is said below, a deep level stays put while those edges move, so its depth changes by that edge's shift.", "The defect's levels aren't settled, since at a charge of 0 and −1 the whole cell rearranged.", "The study goes on without counting those runs of the defect, so none of the numbers below is settled. Started from the distortion around one of the defect's states, the perfect supercell falls by 0.27 eV in PBEsol, and each state's energy may hold a gain of that kind. As the Fermi level rises through the gap, the defect's charge goes from +1 to −1. (+1/−1) lies 5.71 eV above the valence-band top and 1.79 eV below the conduction-band bottom. It takes more than one electron at once (negative U), and there the charge 0 lies 0.59 eV higher.", "At a charge of +1, one F atom nearby moves 2.8 Å, into the empty site (so that the vacancy is then on that atom's site), and then has 1 Sn at 1.98 Å and 1 Y at 2.28 Å, while one other F atom moves 2.7 Å towards the site. At a charge of −1, its nearest Sn (at first 1.98 Å away) moves about 0.4 Å inwards, and its nearest Y (at first 2.27 Å away) moves about 0.1 Å outwards.", "Formation energy, not settled: −0.61 eV with the Fermi level in mid-gap (−4.36 eV at the valence-band top and −0.43 eV at the conduction-band bottom), under the conditions of growth that favour the defect most, with a chemical potential, counted from the element at 0 K, of −3.16 eV for F, in equilibrium with solid YF₃ from the Materials Project and solid Sn₃F₈ from the Materials Project. Under the conditions that favour it least, it costs 2.07 eV more. Where the energy is below zero, the defect would form until it had moved the Fermi level.", "At a charge of 0 and −1 at least one starting structure didn't settle, or rearranged the whole cell, and is left out.", "These further numbers aren't settled. States at a charge of 0 and −1 aren't counted, since the whole cell rearranged. If they are counted, then by r²SCAN's own states, at +1, 0 and −1, (+1/−1) lies 2.09 eV below the conduction-band bottom, and the uncounted state at a charge of 0 misses being stable by 0.13 eV.", "At a charge of +1 the vacancy has moved from the site that is named to a neighbouring one, which may be of another kind. Only the nearest neighbours are listed, so longer bonds may be left out.", "The remaining notes are on the crystal's structure and ground state.", "The crystal lies 8 meV per atom above another structure of this formula, one from the Materials Project in space group P2_1/c."]}, "run_times": {"this_property": ["Our DFT code, r²SCAN single point (18 atoms, 36 k-points): 18 s on 4 vCPUs (Intel Xeon).", "Our DFT code, HSE06 single point (18 atoms, 24 k-points): 50 s on 16 vCPUs (Intel Xeon).", "Our DFT code, r²SCAN single point with band energies (18 atoms, 72 k-points, bands at 4 k-points): 64 s on 4 vCPUs (Intel Xeon).", "Our DFT code, r²SCAN DFPT Γ-point phonons, permittivity and Born charges with their ground state (18 atoms, 36 k-points, further k-points of its own for the field's response): 63 s on 16 vCPUs (AMD EPYC).", "pydefect, finite-size charge corrections, 10 runs: 2 to 3 s each on 4 vCPUs, summing to 27 s.", "Its runs, timed or not, include those on the perfect crystal, and any on an element, but not those behind its hull of competing phases."]}}